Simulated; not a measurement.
{"formula": "Yb2ZnOsO6", "space_group": "C2/m", "property": "band gap", "method": {"name": "HSE06, without phonons or spin–orbit coupling", "program": "dft", "known_error": "In our one test on a magnet of a 4d or 5d metal HSE06's gap was about 2 eV wider than the measured one, and in 44 magnetic insulators of 3d metals it missed by 0.7 eV on average."}, "notes": ["Whether the gap is direct is judged in the zone of the magnetic cell, which is twice as large as the crystal's primitive cell and folds its bands.", "HSE06 with spin–orbit coupling isn't set up here for magnets.", "Spin–orbit coupling, which is left out, splits a partly filled f shell, and may change this gap markedly.", "The remaining notes are on the crystal's structure and ground state.", "r²SCAN binds trivalent Yb too weakly, by about 0.6 eV for each Yb atom beyond its usual error, and divalent YbCl₂ by 0.4, in our tests against measurement. It also puts Yb's filled 4f levels too high, which narrows the gap of a compound of divalent Yb or closes it.", "The magnetic orders were compared without spin–orbit coupling, which is strong on Os, and can change which is lowest.", "r²SCAN can give a metal moments that are too large, or that the real one lacks, and can choose the wrong order."], "caution": "Some of these results are doubtful; see the notes after them.", "values": {"band_gap_eV": 0.86, "gap_type": "indirect, but nearly direct", "least_direct_gap_eV": 0.88, "band_gap_with_spin_orbit_eV": null}, "structure": {"cell": {"a": 9.558, "b": 5.425, "c": 5.461, "beta": 124.24}, "sites": [["Yb", "4i", 0.249, 0, 0.7216], ["Zn", "2a", 0, 0, 0], ["Os", "2d", 0, 0.5, 0.5], ["O", "4i", 0.2646, 0, 0.1465], ["O", "8j", 0.0687, 0.2521, 0.3244]], "relaxed_in": "r²SCAN", "starting_structure": "a calculated one from the Alexandria database"}, "ground_state": {"method": "r²SCAN", "program": "dft", "energy_above_hull_meV_per_atom": 81, "band_gap_eV": 0.0, "band_gap_with_spin_orbit_eV": 0.0, "magnetic_order": "antiferromagnetic"}, "notes_on_the_results": {"notes": ["HSE06 can hold up moments and open a false gap in a compound of a 4d or 5d metal that is really a metal, as many ruthenates and molybdates are.", "The structure was relaxed as a metal's, since r²SCAN leaves it no gap.", "The remaining notes are on the crystal's structure and ground state.", "In its magnetic order, a distortion strains the crystal by up to 0.3% and shifts atoms by up to 0.01 Å, which is averaged out in the structure that is given.", "With an open 4f shell on Yb, the crystal may really have a gap: in our tests r²SCAN left none in NaYbS₂, to which HSE06 gave 2.2 eV."]}, "run_times": {"this_property": ["HSE06 single point with band energies, 3 runs (20 atoms, 75 k-points, spin-polarised): from 68 min (bands at 9 k-points) to 82 min (bands at 7 k-points) on 16 vCPUs (Intel Xeon), summing to 3.8 h.", "PBEsol+U single point, 6 runs (20 atoms, 12 k-points, spin-polarised): 23 to 45 s each on 4 vCPUs (Intel Xeon), summing to 2.7 min.", "PBEsol+U search for the lowest filling of the orbitals (20 atoms, 12 k-points, spin-polarised, light settings): 32 s on 4 vCPUs (Intel Xeon).", "Together these used 60 vCPU-hours."]}}